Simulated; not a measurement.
{"property": "hyperfine couplings of a paramagnetic defect, as ESR and ENDOR would see them", "host": "4H-SiC", "formula": "SiC", "defect": "Al on a site of Si next to Ge on a site of Si", "symbol": "Al_Si–Ge_Si", "charge": 0, "spin_S": "1/2", "lies_on": "the hexagonal site of Si and the hexagonal site of Si", "method": "Every coupling is calculated by DFT, and not measured, in the plane-wave PAW program VASP 6.6.1 (a patched build), with the tensors as in Szász, Hornos, Marsman and Gali (Phys. Rev. B 88, 075202). Each is under its method's name: the screened hybrid HSE06; DD-PBE0, an unscreened hybrid with a share of 1/ε∞ = 0.151 of exact exchange (with ε∞ from r²SCAN in our DFT code); the meta-GGA r²SCAN; or the GGA PBEsol. With less exact exchange a trapped carrier tends to spread further. The cell has 160 sites, on r²SCAN's lattice from our DFT code, with the Γ point alone, a cutoff of 400 eV and the PAW files Al_GW, C, Ge_d_GW and Si_GW. The starting structure and the spin came from an earlier search over sites, shapes and spins, in r²SCAN and HSE06 in our DFT code. HSE06 relaxed it at that spin, aiming at forces under 0.05 eV/Å. Each method was then made self-consistent at that one structure and spin, from HSE06's orbitals. To show the one k-point's error, which is probably smaller in the hybrids, PBEsol was also run on a 2×2×2 Monkhorst–Pack mesh. The contact term includes VASP's perturbative term for the core's polarisation at C, which VASP finds with a GGA's potential in every method. It leaves out the frozen core's polarisation at Al, Ge and Si. The calculation is scalar-relativistic, with no spin–orbit coupling, and so has no g shift and no orbital term. It has no vibrations either. Nuclear spins, moments and abundances are from EasySpin's table, after Stone (IAEA INDC(NDS)-0658 and 0650).", "lab_check": "For nuclei other than transition-metal guests' own, the method passed its check against 73 measured couplings of 45 centres: HSE06's median error in a coupling's size was 7%, with 65 within 30%. DD-PBE0's was 7%, r²SCAN's 10% and PBEsol's 19%. HSE06's median error in 16 measured quadrupole couplings' sizes was 8%, and 58 of 71 centres had the point group of their source's model. Signs weren't checked, and many of the measured values were read from abstracts or from others' tables. Another 8 measured centres have no finished calculation.", "known_error": "In tests in HSE06 on a few centres, the largest coupling of the atom with the most spin changed by up to 7% in a cell twice as large (5 centres, in SiC, AlN, Si₃N₄ and HfO₂), by up to 3% with a higher cutoff and finer grids (9 centres), and by under 1% when relaxed further (10). In the first two of those tests, weaker couplings changed by up to 11% and 6%. All of those were at the Γ point. For five more centres in smaller cells of InGaZnO₄, In₂O₃ and ZnO, three of them at a mean-value point, the higher cutoff and finer grids changed none by over 4%. In narrower gaps the spin reaches further, and the errors are larger: for Se⁺ in Si, in PBEsol, 512 sites on a mesh changed the nearest Si's coupling by about 20%, and a weaker one by over a factor of two. Each PAW file was tested on a few small radicals or free ions, against all-electron X2C in PySCF in the same functional, with the coupling's operator by our own code. Each isotope below has VASP's error in a for the worst test with s-like spin, and for the worst with pure p or d spin, whose a comes from polarisation alone, where there was such a test. Those errors are percentages of the all-electron HSE06 value, and a positive one lies on the side away from zero. With p or d spin, much of r²SCAN's and PBEsol's difference from HSE06 in a is this error in the core's treatment, so b and the atoms' spins compare the functionals more fairly. The field gradients weren't tested in that way. Quadrupole couplings of B, Zn, Ga, Ge and In may be somewhat off. Searching 61 defects again, with three times the random moves, found a lower state at 7 of their 183 stable charges (4%).", "definitions": "Couplings are for H = S·A·I, with the state's whole spin S, and include the sign of the isotope's magnetic moment. The isotropic part a is the contact term. The axial part b is half of the dipolar principal value of largest size, so an axial tensor has a + 2b along its axis and a − b across it. At g = 2, 28.0 MHz splits a line by 1 mT. Vzz is the electric field gradient's principal value of largest size, and η is |Vxx − Vyy|/|Vzz|. In the methods other than HSE06, b and Vzz are from the principal values whose axes lie nearest to HSE06's. An atom's spin is the net spin, in electrons, of all the space that is nearer to it than to any other atom, so a vacancy's is shared among its neighbours. The parts by angular momentum are those within its PAW sphere, which misses much of a diffuse orbital and can take in some of a neighbour's. Places are in Å from the defect's middle. They and the axes are in the Cartesian frame of the primitive cell below. A small v is a vacancy.", "notes": ["In HSE06 15% of the net spin lies on the half of the cell's atoms that are furthest from the defect and from its main spins, so its couplings probably depend on the cell's size.", "In PBEsol on the mesh a level is partly filled, or a filled one lies above an empty one, so there the state isn't a gapped ground state at this spin.", "The quadrupole coupling of Al may be somewhat too small, through its PAW file."], "structure_in_HSE06": {"in_words": "One Al lies on a 4-fold site of Si, with 4 C at 1.96 to 2.01 Å. One Ge lies on a 4-fold site of Si, with 4 C at 1.95 to 1.98 Å. Those two atoms are 3.08 Å apart.", "atoms_as_element_x_y_z_spin": ["Al -0.78 1.33 0.01 0.02", "Ge 0.78 -1.33 -0.01 0.01", "C 0.88 0.48 -0.71 0.16", "C -0.81 -2.25 -0.67 0.01", "C 0.79 -1.33 1.95 0.01", "C -2.36 0.40 -0.67 0.02", "C -0.75 1.33 1.97 0.02", "C 2.39 -2.25 -0.67 0.08", "C -0.74 3.21 -0.69 0.17"]}, "spin_on_all_atoms_by_element": {"HSE06": {"Al": 0.02, "C": 0.95, "Ge": 0.01, "Si": 0.02}, "DD-PBE0": {"Al": 0.02, "C": 0.94, "Ge": 0.01, "Si": 0.03}, "r²SCAN": {"Al": 0.02, "C": 0.96, "Ge": 0.01, "Si": 0.02}, "PBEsol": {"Al": 0.02, "C": 0.91, "Ge": 0.01, "Si": 0.07}, "PBEsol on the mesh": {"Al": 0.02, "C": 0.89, "Ge": 0.01, "Si": 0.08}}, "isotopes": {"²⁷Al": {"I": "5/2", "γ/2π_MHz/T": 11.103, "Q_barn": 0.1466, "natural_abundance_percent": 100.0, "tests_on_radicals": {"with s-like spin": {"all_electron_a_in_HSE06_MHz": 640, "VASP's_error_percent": {"HSE06": -1, "r²SCAN": -5, "PBEsol": 0}}, "with pure p spin": {"all_electron_a_in_HSE06_MHz": -118, "VASP's_error_percent": {"HSE06": 4, "r²SCAN": 11, "PBEsol": -4}}, "VASP's_error_in_b_in_HSE06_percent": 0}}, "⁷³Ge": {"I": "9/2", "γ/2π_MHz/T": -1.49, "Q_barn": -0.19, "natural_abundance_percent": 7.73, "tests_on_radicals": {"with s-like spin": {"all_electron_a_in_HSE06_MHz": -209, "VASP's_error_percent": {"HSE06": -3, "r²SCAN": -4, "PBEsol": 0}}, "with pure p spin": {"all_electron_a_in_HSE06_MHz": -60.2, "VASP's_error_percent": {"HSE06": -12, "r²SCAN": -18, "PBEsol": 1}}, "VASP's_error_in_b_in_HSE06_percent": -1}}, "¹³C": {"I": "1/2", "γ/2π_MHz/T": 10.708, "natural_abundance_percent": 1.07, "tests_on_radicals": {"with s-like spin": {"all_electron_a_in_HSE06_MHz": 288, "VASP's_error_percent": {"HSE06": 1, "r²SCAN": 9, "PBEsol": 5}}, "with pure p spin": {"all_electron_a_in_HSE06_MHz": 83.2, "VASP's_error_percent": {"HSE06": 5, "r²SCAN": 40, "PBEsol": 19}}, "VASP's_error_in_b_in_HSE06_percent": 3}}, "²⁹Si": {"I": "1/2", "γ/2π_MHz/T": -8.465, "natural_abundance_percent": 4.6832, "tests_on_radicals": {"with s-like spin": {"all_electron_a_in_HSE06_MHz": -416, "VASP's_error_percent": {"HSE06": 1, "r²SCAN": -5, "PBEsol": 2}}, "with pure p spin": {"all_electron_a_in_HSE06_MHz": -145, "VASP's_error_percent": {"HSE06": 3, "r²SCAN": -15, "PBEsol": 8}}, "VASP's_error_in_b_in_HSE06_percent": -1}}}, "about_the_shells": "No symmetry was imposed on the runs. The approximate point group has those of the crystal's operations that keep the nearby atoms within 0.07 Å (0.2 Å in a flexible network, if its bonds match), and the main spins and their couplings within 15%, in HSE06 or on a mesh if one was run. Spins and tensors are averaged over it, since the supercell and its k-point often have less symmetry than the defect. Where they split like nuclei by more than that, the group found is too low. A shell is the nuclei of one element that lie about as far from the defect's middle and whose principal values match within about 5% of the largest, by symmetry or by chance. Its values are their mean, and its place, neighbours and axis are those of one of them. Only the defect's own atoms, those with the most spin and the most strongly coupled are given, and none that lies nearly as close to the defect's image in the next cell. The values are for one frozen structure, whose spin can be gathered on fewer atoms than ESR finds. A real centre that hops or tunnels between like distortions shows their average, and one on another of the host's sites may differ.", "approximate_point_group": "C1", "shells": [{"nucleus": "²⁷Al", "count": 1, "role": "the defect's own", "place_Å": "-0.78 1.33 0.01", "from_the_nearest_atom_with_the_most_spin_Å": 2.01, "neighbours": "4 C at 1.96 to 2.01 Å", "spin_on_each_atom": {"HSE06": 0.023, "DD-PBE0": 0.021, "r²SCAN": 0.018, "PBEsol": 0.017, "PBEsol on the mesh": 0.019}, "spin_in_its_sphere_in_HSE06": {"s": -0.003, "p": 0.015, "d": 0.01}, "isotropic_a_MHz": {"HSE06": -32.9, "DD-PBE0": -23.4, "r²SCAN": -15.2, "PBEsol": -8.77, "PBEsol on the mesh": -7.49}, "axial_b_MHz": {"HSE06": 7.59, "DD-PBE0": 6.3, "r²SCAN": 5.01, "PBEsol": 4.35, "PBEsol on the mesh": 3.38}, "principal_values_in_HSE06_MHz": [-41.0, -40.1, -17.8], "axis_of_b_in_HSE06": "-0.48 0.88 0.00", "quadrupole_coupling_eQVzz/h_MHz": {"HSE06": 7.07, "DD-PBE0": 6.22, "r²SCAN": 5.33, "PBEsol": 4.82, "PBEsol on the mesh": 4.51}, "η_in_HSE06": 0.26}, {"nucleus": "⁷³Ge", "count": 1, "role": "the defect's own", "place_Å": "0.78 -1.33 -0.01", "from_the_nearest_atom_with_the_most_spin_Å": 4.84, "neighbours": "4 C at 1.95 to 1.98 Å", "spin_on_each_atom": {"HSE06": 0.009, "DD-PBE0": 0.008, "r²SCAN": 0.006, "PBEsol": 0.008, "PBEsol on the mesh": 0.007}, "spin_in_its_sphere_in_HSE06": {"s": -0.003, "p": 0.011, "d": 0.006}, "isotropic_a_MHz": {"HSE06": 11.7, "DD-PBE0": 9.0, "r²SCAN": 7.62, "PBEsol": 4.27, "PBEsol on the mesh": 3.22}, "axial_b_MHz": {"HSE06": -1.86, "DD-PBE0": -1.57, "r²SCAN": -1.29, "PBEsol": -1.1, "PBEsol on the mesh": -0.72}, "principal_values_in_HSE06_MHz": [13.8, 13.4, 8.0], "axis_of_b_in_HSE06": "-0.39 0.91 -0.10", "quadrupole_coupling_eQVzz/h_MHz": {"HSE06": -15.2, "DD-PBE0": -13.5, "r²SCAN": -11.8, "PBEsol": -10.5, "PBEsol on the mesh": -10.3}, "η_in_HSE06": 0.17}, {"nucleus": "¹³C", "count": 1, "role": "the one with the most spin in HSE06", "place_Å": "-0.74 3.21 -0.69", "neighbours": "3 Si at 1.85 to 1.87 Å and 1 Al at 2.01 Å", "spin_on_each_atom": {"HSE06": 0.174, "DD-PBE0": 0.146, "r²SCAN": 0.124, "PBEsol": 0.103, "PBEsol on the mesh": 0.09}, "spin_in_its_sphere_in_HSE06": {"s": 0.005, "p": 0.102}, "isotropic_a_MHz": {"HSE06": 15.4, "DD-PBE0": 10.9, "r²SCAN": 17.2, "PBEsol": 6.49, "PBEsol on the mesh": 5.69}, "core's_part_of_a_in_HSE06_MHz": -20.9, "axial_b_MHz": {"HSE06": 18.1, "DD-PBE0": 15.1, "r²SCAN": 13.0, "PBEsol": 10.4}, "principal_values_in_HSE06_MHz": [51.5, -2.76, -2.65], "axis_of_b_in_HSE06": "-0.29 0.95 -0.14"}, {"nucleus": "¹³C", "count": 1, "place_Å": "0.88 0.48 -0.71", "from_the_nearest_atom_with_the_most_spin_Å": 3.17, "neighbours": "2 Si at 1.84 to 1.85 Å, 1 Ge at 1.95 Å and 1 Al at 1.99 Å", "spin_on_each_atom": {"HSE06": 0.162, "DD-PBE0": 0.136, "r²SCAN": 0.117, "PBEsol": 0.096, "PBEsol on the mesh": 0.089}, "spin_in_its_sphere_in_HSE06": {"s": 0.005, "p": 0.094}, "isotropic_a_MHz": {"HSE06": 15.1, "DD-PBE0": 11.5, "r²SCAN": 17.4, "PBEsol": 7.32, "PBEsol on the mesh": 6.64}, "core's_part_of_a_in_HSE06_MHz": -19.3, "axial_b_MHz": {"HSE06": 16.7, "DD-PBE0": 14.1, "r²SCAN": 12.2, "PBEsol": 9.63, "PBEsol on the mesh": 7.94}, "principal_values_in_HSE06_MHz": [48.5, -1.64, -1.55], "axis_of_b_in_HSE06": "-0.63 0.77 0.12"}, {"nucleus": "¹³C", "count": 1, "place_Å": "-2.28 5.78 -0.65", "from_the_nearest_atom_with_the_most_spin_Å": 3.0, "neighbours": "4 Si at 1.89 to 1.90 Å", "spin_on_each_atom": {"HSE06": 0.083, "DD-PBE0": 0.073, "r²SCAN": 0.065, "PBEsol": 0.056, "PBEsol on the mesh": 0.043}, "spin_in_its_sphere_in_HSE06": {"s": 0.003, "p": 0.052}, "isotropic_a_MHz": {"HSE06": 6.91, "DD-PBE0": 5.3, "r²SCAN": 10.4, "PBEsol": 3.51, "PBEsol on the mesh": 3.69}, "core's_part_of_a_in_HSE06_MHz": -10.8, "axial_b_MHz": {"HSE06": 9.35, "PBEsol": 6.1, "PBEsol on the mesh": 4.03}, "principal_values_in_HSE06_MHz": [25.6, -2.48, -2.4], "axis_of_b_in_HSE06": "-0.44 0.90 -0.04"}, {"nucleus": "¹³C", "count": 1, "place_Å": "2.39 -2.25 -0.67", "from_the_nearest_atom_with_the_most_spin_Å": 6.3, "neighbours": "3 Si at 1.88 Å and 1 Ge at 1.98 Å", "spin_on_each_atom": {"HSE06": 0.084, "DD-PBE0": 0.073, "r²SCAN": 0.065, "PBEsol": 0.055, "PBEsol on the mesh": 0.045}, "spin_in_its_sphere_in_HSE06": {"s": 0.003, "p": 0.051}, "isotropic_a_MHz": {"HSE06": 6.44, "DD-PBE0": 5.18, "r²SCAN": 10.2, "PBEsol": 3.44, "PBEsol on the mesh": 3.5}, "core's_part_of_a_in_HSE06_MHz": -10.7, "axial_b_MHz": {"HSE06": 9.25, "DD-PBE0": 8.08, "r²SCAN": 7.25, "PBEsol": 5.87, "PBEsol on the mesh": 4.14}, "principal_values_in_HSE06_MHz": [24.9, -2.87, -2.77], "axis_of_b_in_HSE06": "-0.58 0.81 0.07"}, {"nucleus": "²⁹Si", "count": 1, "caution": "Some of these results are doubtful; see the notes after them.", "place_Å": "-2.29 3.99 -0.01", "from_the_nearest_atom_with_the_most_spin_Å": 1.87, "neighbours": "4 C at 1.87 to 1.90 Å", "spin_on_each_atom": {"HSE06": 0.008, "DD-PBE0": 0.008, "r²SCAN": 0.006, "PBEsol": 0.008, "PBEsol on the mesh": 0.007}, "spin_in_its_sphere_in_HSE06": {"s": -0.002, "p": 0.005, "d": 0.008}, "isotropic_a_MHz": {"HSE06": 20.2, "DD-PBE0": 15.3, "r²SCAN": 12.9, "PBEsol": 7.42, "PBEsol on the mesh": 4.93}, "axial_b_MHz": {"HSE06": -2.99, "DD-PBE0": -2.52, "r²SCAN": -2.05, "PBEsol": -1.78, "PBEsol on the mesh": -1.17}, "principal_values_in_HSE06_MHz": [23.7, 22.7, 14.2], "axis_of_b_in_HSE06": "-0.61 0.79 0.13", "notes_on_the_results": {"caution": ["Between the one k-point and the mesh, PBEsol differs by over a third in this shell's largest hyperfine coupling, so every method is rough there."]}}, {"nucleus": "²⁹Si", "count": 1, "caution": "Some of these results are doubtful; see the notes after them.", "place_Å": "2.33 -4.01 -0.01", "from_the_nearest_atom_with_the_most_spin_Å": 7.88, "neighbours": "4 C at 1.88 to 1.89 Å", "spin_on_each_atom": {"HSE06": 0.007, "DD-PBE0": 0.006, "r²SCAN": 0.005, "PBEsol": 0.006, "PBEsol on the mesh": 0.005}, "spin_in_its_sphere_in_HSE06": {"s": -0.002, "p": 0.004, "d": 0.006}, "isotropic_a_MHz": {"HSE06": 15.6, "DD-PBE0": 12.3, "r²SCAN": 10.2, "PBEsol": 6.12, "PBEsol on the mesh": 3.49}, "axial_b_MHz": {"HSE06": -2.45, "DD-PBE0": -2.11, "r²SCAN": -1.73, "PBEsol": -1.53, "PBEsol on the mesh": -0.85}, "principal_values_in_HSE06_MHz": [18.4, 17.8, 10.7], "axis_of_b_in_HSE06": "-0.53 0.85 0.01", "notes_on_the_results": {"caution": ["Between the one k-point and the mesh, PBEsol differs by over a third in this shell's largest hyperfine coupling, so every method is rough there."]}}], "agreement_between_methods": {"about": "Each is against HSE06. The overlap is 1 − Σ|s − s′|/Σ(|s| + |s′|) over all atoms, and is 1 where their spins are the same. The counts and the mean are over the shells above that have a principal value of 5 MHz or more in HSE06, and the mean is of the changes' sizes, in the principal value whose axis lies nearest to that of HSE06's largest.", "DD-PBE0": {"overlap_of_the_atoms'_spins": 0.92, "shells_with_the_same_sign_of_a": "8 of 8", "same_strongest_shell": true, "mean_change_in_the_largest_principal_value_percent": 20}, "r²SCAN": {"overlap_of_the_atoms'_spins": 0.85, "shells_with_the_same_sign_of_a": "8 of 8", "same_strongest_shell": true, "mean_change_in_the_largest_principal_value_percent": 23}, "PBEsol": {"overlap_of_the_atoms'_spins": 0.78, "shells_with_the_same_sign_of_a": "8 of 8", "same_strongest_shell": true, "mean_change_in_the_largest_principal_value_percent": 53}}, "host_crystal": {"space_group": "P6_3mc", "primitive_cell_Å": ["3.0779 0.0000 0.0000", "-1.5390 2.6655 0.0000", "0.0000 0.0000 10.0772"], "supercell_matrix": [[0, 4, 0], [2, -1, -1], [-5, -2, 0]], "nearest_image_Å": 12.3}, "run_times": ["a rough start in PBEsol or PBEsol+U, an HSE06 relaxation, and the couplings in HSE06 and then in the three other methods, and in PBEsol on a mesh, in VASP (160 atoms): 3,856 s on 16 vCPUs (AMD EPYC)."]}